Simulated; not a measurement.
{"formula": "KNa2ScI6", "space_group": "R3", "property": "relaxed structure and formation energy", "method": {"name": "r²SCAN+rVV10", "program": "our DFT code"}, "notes": ["A learned potential took the relaxation's first steps, and DFT finished it. No distortion of lower symmetry was looked for, except any that an order of spins or orbitals brings, so the crystal may be unstable against one.", "The values with spin–orbit coupling rest on a further run, with no atom moved. All the others leave it out. In our tests on six compounds, our DFT code and VASP differed by 0.01 eV per atom on average in the coupling's effect on the formation energy.", "The hull is built from a list of measured and predicted phases of these elements, in the same method. Most of those were relaxed by a learned potential and then loosely by DFT, which in a few left the potential's cell as it was.", "In our tests the cohesive energies of 22 transition metals missed by 0.4 eV per atom on average, and a compound carries its elements' errors in proportion.", "A label such as Na1 counts that element's sites, in the structure's order.", "The formation energy is relative to bcc K, bcc Na, hcp Sc (ferromagnetic in r²SCAN+rVV10, unlike the real metal; the moments lower that metal by about 40 meV per Sc atom) and solid I₂.", "Our list of phases has no other structure of this formula, so none was compared.", "The gap of a halide in r²SCAN+rVV10 is typically 25 to 35% too narrow, by our tests.", "With spin–orbit coupling a gap in r²SCAN+rVV10 is usually too narrow, so it needn't be nearer the real one than the gap without."], "values": {"formation_energy_eV_per_atom": -1.462, "energy_above_hull_meV_per_atom": 40, "cohesive_energy_eV_per_atom": 3.07, "band_gap_eV": 2.83, "gap_is_direct": true, "least_direct_gap_eV": 2.83, "density_g_per_cm3": 3.83, "volume_Å3_per_atom": 38.67, "magnetic_order": "none", "formation_energy_with_spin_orbit_eV_per_atom": -1.446, "band_gap_with_spin_orbit_eV": 2.53, "least_direct_gap_with_spin_orbit_eV": 2.53, "dimensions_of_bonding": 3, "is_polar": true, "nearest_neighbours_Å": {"Sc–I": 2.9, "Na–I": 3.1, "K–I": 3.37}, "neighbours": {"K": "6 I (3 at 3.37 and 3 at 3.51 Å) [KI₆ octahedron, angles 84 to 99°]", "Na1": "6 I (3 at 3.10 and 3 at 3.22 Å) [NaI₆ octahedron, angles 79 to 95°]", "Na2": "6 I (3 at 3.17 and 3 at 3.25 Å) [NaI₆ octahedron, angles 76 to 97°]", "Sc": "6 I (3 at 2.90 and 3 at 2.91 Å) [ScI₆ octahedron, angles 87 to 94°]", "I1": "1 Sc at 2.91 Å, 2 Na at 3.17 and 3.22 Å and 1 K at 3.51 Å", "I2": "1 Sc at 2.90 Å, 2 Na at 3.10 and 3.25 Å and 1 K at 3.37 Å"}, "shortest_distances_of_other_pairs_Å": {"K–Na": 3.97}, "lowest_mixture_of_other_formulas": [{"formula": "NaI", "space_group": "Fm-3m", "share_of_atoms": 0.4, "formation_energy_eV_per_atom": -1.472, "structure_is_from": "the Materials Project"}, {"formula": "ScI3", "space_group": "R-3", "share_of_atoms": 0.4, "formation_energy_eV_per_atom": -1.437, "structure_is_by_analogy": true}, {"formula": "KI", "space_group": "Fm-3m", "share_of_atoms": 0.2, "formation_energy_eV_per_atom": -1.693, "structure_is_from": "the Materials Project"}], "energy_above_that_mixture_meV_per_atom": 40}, "structure": {"cell": {"a": 7.859, "c": 21.692}, "sites": [["K", "3a", 0, 0, 0], ["Na", "3a", 0, 0, 0.183], ["Na", "3a", 0, 0, 0.6968], ["Sc", "3a", 0, 0, 0.5109], ["I", "9b", 0.0285, 0.3584, 0.1027], ["I", "9b", 0.0542, 0.6947, 0.2584]], "relaxed_in": "r²SCAN+rVV10", "before_relaxation": {"source": "a calculated one from the Alexandria database", "space_group": "R3", "cell": {"a": 8.068, "c": 21.995}, "sites": [["K", "3a", 0, 0, 0], ["Na", "3a", 0, 0, 0.1881], ["Na", "3a", 0, 0, 0.7024], ["Sc", "3a", 0, 0, 0.5132], ["I", "9b", 0.0351, 0.3613, 0.1064], ["I", "9b", 0.0611, 0.6948, 0.2607]]}}, "notes_on_the_results": {"notes": ["Through its 6 I, Na1 shares edges with 3 Sc, and corners with 6 Na (Na–I–Na 123 to 141°). Through its 6 I, Na2 shares a face with 1 Sc, and corners with 6 Na (Na–I–Na 123 to 141°) and 3 Sc. Through its 6 I, Sc shares a face with 1 Na, edges with 3 Na, and corners with 3 Na. That count leaves out K.", "No moments survive from a start with parallel spins.", "The band gap is direct, at Γ."], "on_the_method": {"known_error": "On compounds with a large volume per atom in our tests, it missed measured formation enthalpies by 0.06 eV per atom and volumes by 1.7% on average. Its competing phases and elements may have used any of our builds. Put on one zero, their energies agreed within 0.13 meV per atom in nine of ten, but about one magnetic run in fifty ended in another state."}}, "run_times": {"relaxation_and_ground_state": ["The learned potential PET-MAD, first guess at the structure, which DFT may not use (10 atoms): 12 s on 4 vCPUs (AMD EPYC).", "Our DFT code, r²SCAN+rVV10 single point, 2 runs (10 atoms): 14 s (16 k-points) and 25 s (3×3×3 k-mesh, spin-polarised) on 4 vCPUs (Intel Xeon).", "Our DFT code, r²SCAN+rVV10 relaxation (10 atoms, 3×3×3 k-mesh, 6 steps): 31 s on 4 vCPUs (Intel Xeon).", "Our DFT code, r²SCAN+rVV10 relaxation (10 atoms, 100 k-points, 2 steps): 11 s on 16 vCPUs (Intel Xeon).", "Our DFT code, r²SCAN+rVV10 single point with band energies, 2 runs (10 atoms, 3×3×3 k-mesh): 15 s (bands at 46 k-points) and 18 s (bands at 52 k-points) on 16 vCPUs (Intel Xeon).", "Our DFT code, r²SCAN+rVV10+SOC single point with band energies, 2 runs (10 atoms, 16 k-points): 15 s (bands at 7 k-points) and 17 s (with a search for the band edges over many further k-points) on 16 vCPUs (Intel Xeon).", "Together these used 26 vCPU-minutes."]}}